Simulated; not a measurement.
{"series": "The Pd–Te system: Hall coefficients", "what_changes": "the structure, and the share of Te where the formulas differ", "about": "These values are gathered from the members' own records, and the series may have further members that aren't given here. A pair of members is compared in the methods that have both. The methods disagree on it if two put it in opposite orders, each by more than any stated margin, and it's otherwise too close to tell if one is within that margin. Signs are counted likewise. A percentage is null where the mean size is within the margin. Agreement between methods doesn't show that they're right.", "quantities": [{"quantity": "the mean weak-field Hall coefficient at 295 K, for equal mean free paths, in 1e-10 m³/C", "methods_and_checks": ["Plane-wave PAW DFT, on perfect crystals at zero pressure, some of which may really be disordered, or stable only at another pressure or temperature. The main method is r²SCAN. Every method takes the main one's 0 K lattice. The transport is semiclassical, and the scattering isn't calculated: all states are assumed to have equal paths. The mean is a third of the Hall tensor's trace, and is negative for electrons. Our Hall coefficients missed their lab check, which was fixed beforehand for equal paths. In 15 nonmagnetic compounds at room temperature, two of them silicides and none an aluminide, the main method's differed from the measured ones by a median 59%, with one sign wrong, and 5 of 14 elements' signs were wrong too. For equal times the compounds' differed by 57%, with no sign wrong. With the phonons' own scattering they differed by 39%, with no sign wrong, in the 14 that gave a value. Most of the measurements are of films or were read off figures, and three doubtful ones were left out. Other studies of three of our worst misses, which we looked for only afterwards, differ from those used by up to tenfold and lie nearer to ours, so these figures may overstate our errors up to twofold."], "members": [{"member": "Pd3Te2 (Cmcm)", "note": "In HSE06 the program warned of a possible lower state, with a gap or unpaired spins, though true metals can get that warning too. None was searched for. For a field along at least one axis, the Hall coefficient's sign depends on the scattering. In r²SCAN its ρλ differs 2.1-fold between directions, so a polycrystal's Hall coefficient can lie far from this mean.", "r²SCAN": 1.65, "PBEsol": 1.48, "LAK": 1.56, "HSE06": 1.48, "r²SCAN with spin–orbit coupling": 1.51}, {"member": "PdTe (P6_3/mmc)", "note": "The mean Hall coefficient's sign depends on the scattering: r²SCAN's for equal paths is the opposite of that for equal times and the phonons' own scattering in r²SCAN, PBEsol and RPBE, and so may be wrong. In r²SCAN its bands' parts of the mean Hall coefficient for equal paths nearly cancel, so unequal scattering could change even its sign.", "r²SCAN": -1.21, "PBEsol": -0.75, "LAK": -1.44, "HSE06": -1.37, "r²SCAN with spin–orbit coupling": -1.64}, {"member": "PdTe2 (P-3m1)", "note": "Dispersion may matter to its structure, and was left out, so any weakly bound layers or chains may lie too far apart.", "r²SCAN": -4.51, "PBEsol": -4.38, "LAK": -4.36, "HSE06": -4.75, "r²SCAN with spin–orbit coupling": -4.83}], "agreement": {"margin": 0.05, "all methods": {"on_each_member's_sign": {"agree": 3, "disagree": 0}, "on_each_pair's_order": {"agree": 3, "disagree": 0}}, "PBEsol against r²SCAN": {"on_each_member's_sign": {"agree": 3, "disagree": 0}, "on_each_pair's_order": {"agree": 3, "disagree": 0}, "mean_difference": 0.14, "mean_absolute_difference_as_percent_of_the_mean_size": 10.3, "mean_absolute_difference_in_changes_between_members_as_percent_of_their_mean_size": 10.2}, "LAK against r²SCAN": {"on_each_member's_sign": {"agree": 3, "disagree": 0}, "on_each_pair's_order": {"agree": 3, "disagree": 0}, "mean_difference": -0.0567, "mean_absolute_difference_as_percent_of_the_mean_size": 6.4, "mean_absolute_difference_in_changes_between_members_as_percent_of_their_mean_size": 6.2}, "HSE06 against r²SCAN": {"on_each_member's_sign": {"agree": 3, "disagree": 0}, "on_each_pair's_order": {"agree": 3, "disagree": 0}, "mean_difference": -0.19, "mean_absolute_difference_as_percent_of_the_mean_size": 7.7, "mean_absolute_difference_in_changes_between_members_as_percent_of_their_mean_size": 1.3}, "r²SCAN with spin–orbit coupling against r²SCAN": {"on_each_member's_sign": {"agree": 3, "disagree": 0}, "on_each_pair's_order": {"agree": 3, "disagree": 0}, "mean_difference": -0.297, "mean_absolute_difference_as_percent_of_the_mean_size": 12.1, "mean_absolute_difference_in_changes_between_members_as_percent_of_their_mean_size": 4.7}}}, {"quantity": "the mean weak-field Hall coefficient at 295 K, for equal relaxation times, in 1e-10 m³/C", "methods_and_checks": ["Plane-wave PAW DFT, on perfect crystals at zero pressure, some of which may really be disordered, or stable only at another pressure or temperature. The main method is r²SCAN. Every method takes the main one's 0 K lattice. The transport is semiclassical, and the scattering isn't calculated: all states are assumed to have equal times. The mean is a third of the Hall tensor's trace, and is negative for electrons. Our Hall coefficients missed their lab check, which was fixed beforehand for equal paths. In 15 nonmagnetic compounds at room temperature, two of them silicides and none an aluminide, the main method's differed from the measured ones by a median 59%, with one sign wrong, and 5 of 14 elements' signs were wrong too. For equal times the compounds' differed by 57%, with no sign wrong. With the phonons' own scattering they differed by 39%, with no sign wrong, in the 14 that gave a value. Most of the measurements are of films or were read off figures, and three doubtful ones were left out. Other studies of three of our worst misses, which we looked for only afterwards, differ from those used by up to tenfold and lie nearer to ours, so these figures may overstate our errors up to twofold."], "members": [{"member": "Pd3Te2 (Cmcm)", "note": "In HSE06 the program warned of a possible lower state, with a gap or unpaired spins, though true metals can get that warning too. None was searched for. For a field along at least one axis, the Hall coefficient's sign depends on the scattering. In r²SCAN its ρλ differs 2.1-fold between directions, so a polycrystal's Hall coefficient can lie far from this mean.", "r²SCAN": 0.833, "PBEsol": 0.89, "LAK": 0.792, "HSE06": 0.658, "r²SCAN with spin–orbit coupling": 0.704}, {"member": "PdTe (P6_3/mmc)", "note": "The mean Hall coefficient's sign depends on the scattering: r²SCAN's for equal paths is the opposite of that for equal times and the phonons' own scattering in r²SCAN, PBEsol and RPBE, and so may be wrong. In r²SCAN its bands' parts of the mean Hall coefficient for equal paths nearly cancel, so unequal scattering could change even its sign.", "r²SCAN": 0.835, "PBEsol": 0.881, "LAK": 0.791, "HSE06": 0.791, "r²SCAN with spin–orbit coupling": 0.836}, {"member": "PdTe2 (P-3m1)", "note": "Dispersion may matter to its structure, and was left out, so any weakly bound layers or chains may lie too far apart.", "r²SCAN": -3.02, "PBEsol": -2.61, "LAK": -2.96, "HSE06": -3.59, "r²SCAN with spin–orbit coupling": -3.3}], "agreement": {"margin": 0.05, "all methods": {"on_each_member's_sign": {"agree": 3, "disagree": 0}, "on_each_pair's_order": {"agree": 2, "disagree": 0, "too_close_to_tell": 1}}, "PBEsol against r²SCAN": {"on_each_member's_sign": {"agree": 3, "disagree": 0}, "on_each_pair's_order": {"agree": 2, "disagree": 0, "too_close_to_tell": 1}, "mean_difference": 0.171, "mean_absolute_difference_as_percent_of_the_mean_size": 10.9, "mean_absolute_difference_in_changes_between_members_as_percent_of_their_mean_size": 9.4}, "LAK against r²SCAN": {"on_each_member's_sign": {"agree": 3, "disagree": 0}, "on_each_pair's_order": {"agree": 2, "disagree": 0, "too_close_to_tell": 1}, "mean_difference": -0.00833, "mean_absolute_difference_as_percent_of_the_mean_size": 3.1, "mean_absolute_difference_in_changes_between_members_as_percent_of_their_mean_size": 2.7}, "HSE06 against r²SCAN": {"on_each_member's_sign": {"agree": 3, "disagree": 0}, "on_each_pair's_order": {"agree": 2, "disagree": 0, "too_close_to_tell": 1}, "mean_difference": -0.263, "mean_absolute_difference_as_percent_of_the_mean_size": 16.8, "mean_absolute_difference_in_changes_between_members_as_percent_of_their_mean_size": 13.6}, "r²SCAN with spin–orbit coupling against r²SCAN": {"on_each_member's_sign": {"agree": 3, "disagree": 0}, "on_each_pair's_order": {"agree": 2, "disagree": 0, "too_close_to_tell": 1}, "mean_difference": -0.136, "mean_absolute_difference_as_percent_of_the_mean_size": 8.7, "mean_absolute_difference_in_changes_between_members_as_percent_of_their_mean_size": 7.3}}}, {"quantity": "the transverse magnetoresistance at 295 K, in 10 T and for a path of 10 nm, in %", "methods_and_checks": ["Plane-wave PAW DFT, on perfect crystals at zero pressure, some of which may really be disordered, or stable only at another pressure or temperature. The main method is r²SCAN. Every method takes the main one's 0 K lattice. The transport is semiclassical, and the scattering isn't calculated: all states are assumed to have equal paths. It's a mean over three axes at right angles, and has no lab check."], "members": [{"member": "Pd3Te2 (Cmcm)", "note": "In HSE06 the program warned of a possible lower state, with a gap or unpaired spins, though true metals can get that warning too. None was searched for.", "r²SCAN": 2.8, "PBEsol": 2.7, "LAK": 2.8, "HSE06": 2.8, "r²SCAN with spin–orbit coupling": 2.9}, {"member": "PdTe (P6_3/mmc)", "r²SCAN": 2.6, "PBEsol": 2.5, "LAK": 2.6, "HSE06": 2.6, "r²SCAN with spin–orbit coupling": 2.2}, {"member": "PdTe2 (P-3m1)", "note": "Dispersion may matter to its structure, and was left out, so any weakly bound layers or chains may lie too far apart.", "r²SCAN": 2.1, "PBEsol": 2.1, "LAK": 2.1, "HSE06": 2.2, "r²SCAN with spin–orbit coupling": 1.9}], "agreement": {"margin": 0.01, "all methods": {"on_each_member's_sign": {"agree": 3, "disagree": 0}, "on_each_pair's_order": {"agree": 3, "disagree": 0}}, "PBEsol against r²SCAN": {"on_each_member's_sign": {"agree": 3, "disagree": 0}, "on_each_pair's_order": {"agree": 3, "disagree": 0}, "mean_difference": -0.0667, "mean_absolute_difference_as_percent_of_the_mean_size": 2.7, "mean_absolute_difference_in_changes_between_members_as_percent_of_their_mean_size": 14.3}, "LAK against r²SCAN": {"on_each_member's_sign": {"agree": 3, "disagree": 0}, "on_each_pair's_order": {"agree": 3, "disagree": 0}, "mean_difference": 0.0, "mean_absolute_difference_as_percent_of_the_mean_size": 0.0, "mean_absolute_difference_in_changes_between_members_as_percent_of_their_mean_size": 0.0}, "HSE06 against r²SCAN": {"on_each_member's_sign": {"agree": 3, "disagree": 0}, "on_each_pair's_order": {"agree": 3, "disagree": 0}, "mean_difference": 0.0333, "mean_absolute_difference_as_percent_of_the_mean_size": 1.3, "mean_absolute_difference_in_changes_between_members_as_percent_of_their_mean_size": 14.3}, "r²SCAN with spin–orbit coupling against r²SCAN": {"on_each_member's_sign": {"agree": 3, "disagree": 0}, "on_each_pair's_order": {"agree": 3, "disagree": 0}, "mean_difference": -0.167, "mean_absolute_difference_as_percent_of_the_mean_size": 9.3, "mean_absolute_difference_in_changes_between_members_as_percent_of_their_mean_size": 71.4}}}, {"quantity": "the mean weak-field Hall coefficient at 295 K, for the phonons' own scattering, in 1e-10 m³/C", "methods_and_checks": ["Plane-wave PAW DFT, on perfect crystals at zero pressure, some of which may really be disordered, or stable only at another pressure or temperature. The main method is r²SCAN. The linearised Boltzmann equation was solved at 295 K, at each functional's own 0 K lattice and without spin–orbit coupling, with harmonic phonons and their couplings from density-functional perturbation theory. It leaves out thermal expansion, anharmonicity, defects and all other scattering. The mean is a third of the Hall tensor's trace, and is negative for electrons. Our Hall coefficients missed their lab check, which was fixed beforehand for equal paths. In 15 nonmagnetic compounds at room temperature, two of them silicides and none an aluminide, the main method's differed from the measured ones by a median 59%, with one sign wrong, and 5 of 14 elements' signs were wrong too. For equal times the compounds' differed by 57%, with no sign wrong. With the phonons' own scattering they differed by 39%, with no sign wrong, in the 14 that gave a value. Most of the measurements are of films or were read off figures, and three doubtful ones were left out. Other studies of three of our worst misses, which we looked for only afterwards, differ from those used by up to tenfold and lie nearer to ours, so these figures may overstate our errors up to twofold."], "members": [{"member": "PdTe (P6_3/mmc)", "note": "In r²SCAN, PBEsol and RPBE the resistivity hadn't converged with the scattering's mesh.", "r²SCAN": 0.305, "PBEsol": 0.193, "RPBE": 0.424}, {"member": "PdTe2 (P-3m1)", "note": "Dispersion may matter to its structure, and was left out, so any weakly bound layers or chains may lie too far apart.", "r²SCAN": -2.8, "PBEsol": -2.19, "RPBE": -2.5}], "agreement": {"margin": 0.05, "all methods": {"on_each_member's_sign": {"agree": 2, "disagree": 0}, "on_each_pair's_order": {"agree": 1, "disagree": 0}}, "PBEsol against r²SCAN": {"on_each_member's_sign": {"agree": 2, "disagree": 0}, "on_each_pair's_order": {"agree": 1, "disagree": 0}, "mean_difference": 0.249, "mean_absolute_difference_as_percent_of_the_mean_size": 23.3, "mean_absolute_difference_in_changes_between_members_as_percent_of_their_mean_size": 23.3}, "RPBE against r²SCAN": {"on_each_member's_sign": {"agree": 2, "disagree": 0}, "on_each_pair's_order": {"agree": 1, "disagree": 0}, "mean_difference": 0.209, "mean_absolute_difference_as_percent_of_the_mean_size": 13.5, "mean_absolute_difference_in_changes_between_members_as_percent_of_their_mean_size": 5.8}}}]}